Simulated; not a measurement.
{"formula": "SrCa2Ga2Si2", "space_group": "Immm", "property": "plasma frequency and Fermi velocity", "method": {"name": "r²SCAN", "program": "The DFT code and BoltzTraP2 26.3.1", "known_error": "In our tests on 28 metals, its plasma frequencies missed the measured ones by 13% in the median and were mostly too high, most of all in the magnets Fe and FeSn, at 1.7 and 2.6 times the measured."}, "notes": ["BoltzTraP2 interpolated the bands from 214 irreducible k-points. The sums over the Fermi surface are at 300 K, without spin–orbit coupling. The plasma frequency is Drude's, unscreened. All electrons are taken to have one mean free path λ, which isn't calculated. Correlations that make electrons heavier are left out."], "structure": {"cell": {"a": 4.087, "b": 4.614, "c": 18.236}, "sites": [["Sr", "2a", 0, 0, 0], ["Ca", "4j", 0.5, 0, 0.1853], ["Ga", "4i", 0, 0, 0.4319], ["Si", "4j", 0.5, 0, 0.3564]], "relaxed_in": "r²SCAN", "starting_structure": "a calculated one, made by putting other elements into a structure from the Materials Project or the Crystallography Open Database and relaxing it with the learned potential PET-OMat"}, "values": {"plasma_frequency_eV": 2.69, "rms_fermi_velocity_1e5_m_per_s": 5.44, "resistivity_times_mean_free_path_1e-16_ohm_m2": 37.2, "lowest_plasma_frequency_eV": 1.21, "highest_plasma_frequency_eV": 3.41, "resistivity_times_mean_free_path_along_best_axis_1e-16_ohm_m2": 22.3, "resistivity_times_mean_free_path_along_worst_axis_1e-16_ohm_m2": 194}, "ground_state": {"method": "r²SCAN", "program": "dft", "energy_above_hull_meV_per_atom": 0, "magnetic_order": "none"}, "notes_on_the_results": {"notes": ["The plasma frequency is 3.41 eV along a, 2.95 along b and 1.21 along c, with a root mean square of 2.69. On their own k-mesh, these sums have 0.23 states per eV and atom at the Fermi level.", "The resistivity times λ is 22.3 × 10⁻¹⁶ Ω m² along a, 32.8 along b and 194 along c, with a harmonic mean of 37.2."]}, "run_times": {"this_property": ["r²SCAN single point with band energies (7 atoms, 320 k-points, bands at 93 k-points): 20 s on 4 vCPUs (AMD EPYC).", "r²SCAN single point with band energies, 2 runs (7 atoms, 320 k-points): 8 s (bands at 214 k-points) and 18 s (bands at 320 k-points) on 16 vCPUs (AMD EPYC).", "BoltzTraP2, band interpolation and Boltzmann transport, 2 runs (7 atoms, 3 bands): 2 s (93 irreducible k-points) and 3 s (214 irreducible k-points) on 4 vCPUs (AMD EPYC).", "Together these used 8.6 vCPU-minutes."]}}